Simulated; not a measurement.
{"series": "The hops that limit the travel of guests between the sites in zinc-blende ZnS, at the charge +2", "what_changes": "the guest", "about": "These values are gathered from the members' own records, and the series may have further members that aren't given here. A pair of members is compared in the methods that have both. The methods disagree on it if two put it in opposite orders, each by more than any stated margin, and it's otherwise too close to tell if one is within that margin. Signs are counted likewise. A percentage is null where the mean size is within the margin. Agreement between methods doesn't show that they're right.", "quantities": [{"quantity": "the migration volume, in Å³", "methods_and_checks": ["Plane-wave PAW DFT, from supercells' stresses, with each method on its own lattice. This kind missed its check against measurements. The main methods missed five measured migration volumes, all small, by 93% of their mean size on average. Only one was in a host with a gap, germanium, where r²SCAN has the right sign but over twice the size. No saddle's anisotropy was checked. A migration volume can depend on the supercell's size, mostly in oxides and Ge. In r²SCAN a larger supercell changed 13 of 77 migration volumes by over 10% and 0.5 Å³, with a median of 19% among those. Ten of them were among the 32 in oxides, and two among the five in Ge."], "members": [{"member": "an interstitial Be", "note": "The atom that moves most is Zn.", "r²SCAN": 1.3, "HSE06": 0.7, "DD-r²SCAN": 1.3}, {"member": "an interstitial Co", "r²SCAN": -1.9, "HSE06": -1.5, "PBEsol": -1.1}, {"member": "an interstitial Hf", "r²SCAN": -5.2, "HSE06": -5.9, "PBEsol": -4.6}, {"member": "an interstitial Mg", "r²SCAN": 2.7, "HSE06": 2.6, "PBEsol": 1.9}, {"member": "an interstitial Mn", "r²SCAN": 1.7, "HSE06": 1.3, "PBEsol": 2.3}, {"member": "an interstitial Ru", "note": "The atom that moves most is Zn. By the search, a change of spin on the way could lower the barrier.", "r²SCAN": 14.5, "HSE06": 16.1, "DD-r²SCAN": 15.6}, {"member": "an interstitial Ta", "note": "The atom that moves most is Zn. By the search, a change of spin on the way could lower the barrier.", "r²SCAN": 8.8, "HSE06": 9.9, "PBEsol": 8.7}, {"member": "an interstitial Ti", "note": "The atom that moves most is Zn.", "r²SCAN": 8.7, "HSE06": 10.1, "PBEsol": 8.3}, {"member": "an interstitial Zr", "note": "The atom that moves most is Zn.", "r²SCAN": -2.8, "HSE06": -2.2, "PBEsol": -3.1}], "agreement": {"margin": 0.7, "all methods": {"on_each_member's_sign": {"agree": 8, "disagree": 0, "too_close_to_tell": 1}, "on_each_pair's_order": {"agree": 32, "disagree": 0, "too_close_to_tell": 4}}, "HSE06 against r²SCAN": {"on_each_member's_sign": {"agree": 8, "disagree": 0, "too_close_to_tell": 1}, "on_each_pair's_order": {"agree": 33, "disagree": 0, "too_close_to_tell": 3}, "mean_difference": 0.367, "mean_absolute_difference_as_percent_of_the_mean_size": 14.5, "mean_absolute_difference_in_changes_between_members_as_percent_of_their_mean_size": 13.9}, "PBEsol against r²SCAN": {"on_each_member's_sign": {"agree": 7, "disagree": 0}, "on_each_pair's_order": {"agree": 19, "disagree": 0, "too_close_to_tell": 2}, "mean_difference": 0.0571, "mean_absolute_difference_as_percent_of_the_mean_size": 11.3, "mean_absolute_difference_in_changes_between_members_as_percent_of_their_mean_size": 11.1}, "DD-r²SCAN against r²SCAN": {"on_each_member's_sign": {"agree": 2, "disagree": 0}, "on_each_pair's_order": {"agree": 1, "disagree": 0}, "mean_difference": 0.55, "mean_absolute_difference_as_percent_of_the_mean_size": 7.0, "mean_absolute_difference_in_changes_between_members_as_percent_of_their_mean_size": 8.3}}}]}